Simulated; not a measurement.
{"formula": "Sr3Sb2", "space_group": "P-3m1", "property": "Bader charges", "method": {"name": "r²SCAN+rVV10, with Bader's analysis of the density", "program": "our DFT code", "known_error": "In our tests on over 100 crystals, our DFT code's and VASP's mean charges of an element differed by 0.01 e in the median, and by about 0.3 e at most, in perchlorates, where our DFT code's match a calculation with all the electrons."}, "notes": ["A Bader charge is not an oxidation state: in a salt it's usually smaller, and in an alloy it also counts how the atoms share the space.", "Our own script averages the atoms' charges, and gives any maximum of the density on a bond between two like atoms of a non-metal or metalloid to those atoms.", "The values leave out spin–orbit coupling.", "The remaining notes are on the crystal's structure and ground state.", "Without spin–orbit coupling, a narrow gap in r²SCAN+rVV10 of a compound of Sb, Te, Hg or Tl can be too wide as well as too narrow."], "caution": "The crystal's structure or ground state is in some doubt; see the notes after the results.", "values": {"mean_charges_e": {"Sr": 1.38, "Sb": -2.06}, "mean_basin_volumes_Å3": {"Sr": 22.9, "Sb": 61.0}}, "structure": {"cell": {"a": 5.556, "c": 7.134}, "sites": [["Sr", "1a", 0, 0, 0], ["Sr", "2d", "1/3", "2/3", 0.3134], ["Sb", "2d", "1/3", "2/3", 0.7862]], "relaxed_in": "r²SCAN+rVV10", "starting_structure": "a calculated one from the Alexandria database"}, "ground_state": {"method": "r²SCAN+rVV10", "program": "our DFT code", "energy_above_hull_meV_per_atom": 26, "magnetic_order": "none"}, "notes_on_the_results": {"notes": ["The remaining notes are on the crystal's structure and ground state.", "The crystal lies 26 meV per atom above another structure of this formula, one built by analogy with a form of Ca₂CdSb₂, in space group Pnma."]}, "run_times": {"this_property": ["Our DFT code, r²SCAN+rVV10 single point with Bader charges (5 atoms, 288 k-points): 17 s on 4 vCPUs (AMD EPYC)."]}}